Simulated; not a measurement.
{"material": "amorphous Zn₇₉Al₂₁ oxide", "nominal_atomic_percent": {"Al": 9.98, "O": 52.49, "Zn": 37.53}, "how_its_cells_were_made": "The learned potential PET-MAD-S 1.6 cooled 6 melts of about 100 atoms (starting temperature 2900 to 3500 K) at 63 to 230 K/ps, with its pressure corrected to DFT's, to 45% of their starting temperature, and then to 300 K in a few ps. VASP, in r²SCAN+rVV10 without spin, then relaxed each glass's atoms and volume at 0 K. Springs kept the hot anions from pairing. So fast a quench leaves more disorder than a real glass has, and the composition may really crystallise or unmix.", "cell": "Number 4 of 6. One cell's values scatter about the glass's.", "atoms_in_the_cell": {"Al": 10, "O": 53, "Zn": 38}, "structure": {"method": "A learned potential's quench, last relaxed in r²SCAN+rVV10 by our DFT code.", "cubic_cell_side_angstrom": 10.707, "positions_angstrom": {"Al": [[1.97, 3.1, 7.71], [7.18, 2.92, 1.87], [1.92, 1.63, 3.75], [8.8, 6.09, 5.77], [2.95, 8.28, 5.78], [4.75, 10.35, 10.46], [10.69, 8.28, 6.99], [7.09, 7.31, 3.22], [5.04, 2.86, 6.75], [2.35, 8.44, 10.62]], "O": [[7.62, 1.26, 1.43], [2.32, 5.9, 3.84], [0.24, 8.57, 3.05], [0.89, 1.79, 8.25], [10.17, 5.57, 4.74], [3.37, 8.09, 1.33], [5.53, 6.49, 2.94], [8.73, 3.67, 2.15], [0.64, 8.41, 0.24], [3.01, 10.0, 10.07], [9.65, 2.48, 5.98], [8.41, 1.96, 8.92], [0.01, 9.76, 7.9], [9.55, 10.46, 5.51], [3.24, 6.67, 6.58], [5.84, 7.28, 7.64], [3.54, 2.26, 7.62], [5.58, 0.88, 9.45], [1.16, 8.33, 5.66], [3.42, 2.41, 3.24], [0.11, 5.57, 1.82], [8.48, 5.11, 7.16], [1.75, 3.76, 6.12], [5.99, 5.99, 0.14], [4.84, 4.37, 5.73], [7.02, 1.15, 4.07], [8.36, 6.98, 2.0], [3.17, 4.78, 1.25], [1.97, 0.32, 2.49], [0.31, 6.91, 8.03], [5.36, 4.01, 8.33], [6.01, 3.66, 2.94], [6.27, 3.29, 0.35], [8.53, 5.22, 10.0], [6.7, 2.22, 6.81], [10.69, 0.26, 10.6], [3.11, 7.35, 9.45], [4.73, 0.07, 1.47], [6.98, 9.89, 6.99], [0.79, 2.98, 3.38], [8.57, 8.05, 9.54], [7.31, 8.97, 3.72], [3.57, 8.6, 4.18], [7.57, 6.12, 4.51], [2.98, 2.11, 10.48], [9.79, 0.56, 2.91], [0.23, 3.05, 0.36], [5.56, 8.9, 9.89], [9.13, 7.73, 6.3], [1.99, 4.42, 8.83], [4.65, 1.44, 5.54], [1.54, 0.75, 5.24], [3.47, 9.5, 6.93]], "Zn": [[6.24, 0.38, 5.66], [2.08, 6.22, 8.23], [10.66, 0.75, 6.82], [7.06, 8.47, 8.45], [10.1, 9.31, 9.66], [4.35, 8.43, 8.22], [8.32, 3.21, 7.22], [10.39, 7.43, 1.59], [7.71, 6.9, 0.17], [10.19, 2.23, 2.02], [7.77, 10.57, 2.72], [9.36, 6.21, 8.59], [0.12, 3.73, 5.14], [5.04, 5.69, 7.28], [3.54, 9.71, 2.62], [7.12, 0.75, 8.04], [5.21, 2.08, 3.8], [4.52, 2.6, 9.45], [0.35, 10.2, 1.68], [4.68, 7.28, 0.02], [5.92, 5.05, 4.3], [1.76, 0.7, 9.71], [2.95, 5.05, 5.44], [3.13, 0.59, 6.43], [9.79, 4.56, 0.51], [3.44, 1.57, 1.51], [1.74, 4.55, 2.54], [3.65, 7.01, 2.97], [8.9, 1.37, 4.61], [6.71, 4.59, 9.6], [2.07, 3.88, 10.66], [10.14, 1.91, 9.69], [7.14, 1.59, 10.37], [0.36, 9.96, 4.41], [5.07, 4.75, 1.44], [0.76, 7.03, 4.17], [9.19, 5.33, 3.03], [8.13, 9.17, 5.5]]}}, "density": {"method": "The volume that VASP's r²SCAN+rVV10 gave after the learned potential's quench.", "known_error": "It was 4% from the measured density (root mean square) in 45 oxide glasses and dense films.", "g_per_cm3": 4.87}, "thermal_conductivity": {"method": "Calculated by the harmonic theory of Allen and Feldman, in r²SCAN+rVV10 without spin, by our plane-wave PAW DFT code. That relaxed the cell's atoms again at its volume, to 0.003 eV/Å, and found its force constants by perturbation theory, at 500 eV and Γ. They were interpolated to 4×4×4 wavevectors, with the long-ranged forces of the Born charges. A mode's diffusivity sums its couplings to the others by the heat flux, and we gave that sum's delta function a Gaussian's standard deviation of 1 meV, which is four spacings of the lower half of the modes. The modes have Bose–Einstein statistics, and the structure is frozen at every temperature. Anharmonicity, the long free paths of sound waves, any electrons' heat and a film's interfaces are left out.", "known_error": "It usually reads low, and it failed its check on films. For about 55 bulk oxide glasses at room temperature, it gave a median 0.8 of the measured value, and 0.65 to 1.1 for eight in ten. About a quarter of those were measured as diffusivities, which we multiplied by our own heat capacities. For 19 oxide and nitride films the median was 0.8 too, but that range was 0.5 to 1.6, and it predicted the changes between one laboratory's films no better than assuming none. In–Zn and In–Ga–Zn oxides read 0.45 to 0.75, and no oxide of Hf or Zr could be checked. Other temperatures are nearly unchecked, and the cold values can be much lower still, as Si₃N₄'s was at 100 K.", "at_300_k_w_per_m_k": 0.732, "along_x_y_and_z_at_300_k_w_per_m_k": [0.673, 0.766, 0.758], "by_temperature_w_per_m_k": {"100 K": 0.439, "150 K": 0.559, "200 K": 0.639, "250 K": 0.694, "300 K": 0.732, "400 K": 0.78, "500 K": 0.806, "600 K": 0.821}}, "dielectric_response": {"method": "Perturbation theory in r²SCAN+rVV10 by our DFT code, on a shifted 2×2×2 mesh, with the ions' part from the harmonic modes at Γ. One soft mode can dominate that part in a cell.", "known_error": "These weren't themselves checked against measurements. In 356 oxide cells both constants were a median 2% above those of a method in VASP, whose static constant erred by about 25% against measured oxides. That one was 1.6 to 1.8 times too high for five of nine films with much La or Zr, and only 0.4 to 0.6 of the four highest measured constants, those of Nb₂O₅, SrTa₂O₆, LaLuO₃ and a bismuth borate.", "electronic_dielectric_constant": 3.67, "static_dielectric_constant": 11.0, "mean_born_charges_e": {"Al": 2.64, "O": -1.97, "Zn": 2.05}}, "notes_on_the_results": {"remarks": ["1 of the 6 melts showed Bragg peaks at first, and ended amorphous only when cooled again, faster."]}, "run_times": ["r²SCAN+rVV10 relaxation, perturbation theory with a field and Allen–Feldman sums in our DFT code (101 atoms): 688 s on 16 vCPUs (AMD EPYC)."]}